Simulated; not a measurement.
{"formula": "KGeClF2", "space_group": "P2_1/m", "property": "band gap", "method": {"name": "HSE06, without phonons or spin–orbit coupling, but for the values that name the coupling", "program": "dft"}, "notes": ["Coordinates of k are in the reciprocal axes of the conventional cell."], "structure": {"cell": {"a": 5.576, "b": 5.947, "c": 7.037, "beta": 107.2}, "sites": [["K", "2e", 0.1196, 0.25, 0.3229], ["Ge", "2e", 0.3737, 0.25, 0.8673], ["Cl", "2e", 0.7887, 0.25, 0.8327], ["F", "4f", 0.2653, 0.0317, 0.6784]], "relaxed_in": "r²SCAN", "starting_structure": "a calculated one, made by putting other elements into a structure from the Materials Project or the Crystallography Open Database and relaxing it with the learned potential PET-OMat"}, "values": {"band_gap_eV": 4.67, "gap_type": "indirect", "valence_top_at": "zone-boundary point k = (0.5, 0, 0)", "conduction_bottom_at": "zone-boundary point k = (0.5, 0, −0.5)", "least_direct_gap_eV": 4.71, "least_direct_gap_at": "zone-boundary point k = (0.5, 0, −0.5)", "band_gap_with_spin_orbit_eV": 4.66}, "ground_state": {"method": "r²SCAN", "program": "dft", "energy_above_hull_meV_per_atom": 52, "band_gap_eV": 4.08, "magnetic_order": "none"}, "notes_on_the_results": {"notes": ["The gap with spin–orbit coupling is HSE06's, less the 0.01 eV that the coupling takes from the gap in r²SCAN on this structure."], "on_the_method": {"known_error": "In our tests on ten ionic halides to which it gave 4 to 6 eV, HSE06 was 1.1 to 2.6 eV narrower than the measured band gap."}}, "run_times": {"this_property": ["HSE06 single point with band energies (10 atoms, 24 k-points, bands at 5 k-points): 13 s on 16 vCPUs (Intel Xeon).", "r²SCAN+SOC single point with band energies (10 atoms, 48 k-points, with a search for the band edges over many further k-points): 6 s on 16 vCPUs (AMD EPYC).", "Together these used 5.1 vCPU-minutes.", "Of these, the runs added for a study of the band edges with spin–orbit coupling (methods run: r²SCAN+SOC) used 96 vCPU-seconds.", "A calculation may also rest on runs that weren't added for it."]}}